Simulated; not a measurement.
{"formula": "MnGa2Te3S", "space_group": "P1", "property": "effective masses", "method": {"name": "r²SCAN+rVV10 without spin–orbit coupling or phonons, as the bare bands' conductivity masses, averaged over each edge's carriers at 300 K", "program": "The DFT code and BoltzTraP2 26.3.1", "known_error": "We have no test on magnets, whose masses depend strongly on the functional."}, "notes": ["A carrier's mass is the harmonic mean over directions.", "The distance to the next band is the least at one k-point, among the states within 0.1 eV of the edge.", "Spin–orbit coupling on its heavy atoms can change the masses markedly.", "The moments are held in their order, which a real crystal may have lost at 300 K. Another order, even of nearly the same energy, can halve or double a heavy mass.", "The remaining notes are on the crystal's structure and ground state.", "Without a U, the gap in r²SCAN+rVV10 of a compound with moments on an open d shell can be several times too narrow.", "With spin–orbit coupling a gap in r²SCAN+rVV10 is usually too narrow, so it needn't be nearer the real one than the gap without.", "r²SCAN+rVV10 can choose the wrong magnetic order, or give one to a crystal that really has none."], "structure": {"cell": {"a": 5.889, "b": 5.998, "c": 6.994, "alpha": 115.04, "beta": 113.26, "gamma": 91.16}, "sites": [["Mn", "1a", 0, 0, 0], ["Ga", "1a", 0.2291, 0.6946, 0.4673], ["Ga", "1a", 0.4544, 0.4567, 0.9861], ["Te", "1a", 0.0678, 0.5585, 0.7092], ["Te", "1a", 0.5944, 0.1013, 0.7083], ["Te", "1a", 0.8393, 0.8489, 0.2527], ["S", "1a", 0.3506, 0.3619, 0.2344]], "relaxed_in": "r²SCAN+rVV10", "starting_structure": "a calculated one from the Open Quantum Materials Database"}, "values": {"electron_mass_mₑ": 0.65, "electron_masses_by_direction_mₑ": {"at 12° from [1−1−1]": 0.47, "at 5° from [111]": 0.77, "at 17° from [1−11]": 0.84}, "electron_density_of_states_mass_mₑ": 0.6, "effective_density_of_conduction_states_at_300_K_per_cm3": 1.2e+19, "distance_to_the_next_conduction_band_of_its_spin_eV": 0.07, "hole_mass_mₑ": 1.3, "hole_masses_by_direction_mₑ": {"at 6° from [011]": 0.5, "at 15° from [11−1]": 3.2, "at 17° from the normal to the bc plane": 20}, "hole_density_of_states_mass_mₑ": 3.3, "effective_density_of_valence_states_at_300_K_per_cm3": 1.5e+20, "distance_to_the_next_valence_band_of_its_spin_eV": 0.09}, "ground_state": {"method": "r²SCAN+rVV10", "program": "dft", "energy_above_hull_meV_per_atom": 51, "magnetic_order": "antiferromagnetic"}, "notes_on_the_results": {"notes": ["The magnetic cell is twice as large as the crystal's primitive cell. That folds the bands, so the next band can be the same one, brought from another wavevector."]}, "run_times": {"this_property": ["r²SCAN+rVV10 single point with band energies, 6 runs (14 atoms, 120 k-points, spin-polarised): from 27 s (bands at 1 k-point) to 2.5 min (bands at 320 k-points) on 16 vCPUs (AMD EPYC), summing to 9.6 min.", "BoltzTraP2, band interpolation and Boltzmann transport (14 atoms, 12 bands, 592 irreducible k-points): 8 s on 4 vCPUs (AMD EPYC).", "Together these used 2.6 vCPU-hours."]}}